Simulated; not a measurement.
{"material": "ZnO with Mn on 16.7% of the cation sites, stress-free", "series": ["ZnO with 8 X on cation sites, in a cell of 48 formula units, stress-free: the element X changes", "ZnO with n Mn on cation sites, in a cell of 48 formula units, stress-free: the number n changes"], "method": "Plane-wave PAW DFT in our DFT code, with static nuclei, in a neutral periodic cell of 48 formula units, Zn40Mn8O48. Structures were searched with the learned potential PET-MAD, which also proposed the steps, and relaxed on r²SCAN+rVV10's forces at the k-point (¼, ¼, ¼). Values in r²SCAN, PBEsol and LDA are each relaxed again in that functional, on its own lattice, and HSE06's are single points on the r²SCAN+rVV10 structures. Energies, gaps and charges are taken on four k-points that include Γ, after a search for lower electronic states, which also tries spin in the main method, and in the others if the gap is narrow. A gap is between the last filled and the first empty level there, a defect's included. The smooth cutoff is centred at 570 eV, or 510 eV in HSE06. The cell's size and c/a are free, and it keeps its hexagonal shape. The cations are in one fixed quasi-random arrangement. The moments of Mn start high and parallel, and there is no Hubbard U. The search for lower states seldom changes that order, though opposed moments can lie lower, and by unlike amounts in different structures. Coordinations are Hoppe's effective ones, with their weighted bond lengths. The dopants' and vacancies' sites aren't searched again in the reversed state, so it can differ in energy. Uniform reversal is a climbing elastic band on which the columns of atoms along c are held in step. The atoms are otherwise free. A barrier is its top over the starting state. That top wasn't tested for a second unstable direction, so a lower way may lie beside it. The polarisation is half the charge that a reversal moves along c, by Berry phases. Those phases, and the images' and the reversed state's energies, are at (¼, ¼, ¼). The steepest slope is the field along c at which the band's own path would run downhill throughout. Nothing is relaxed in a field, so it only estimates the intrinsic coercive field. Real films switch by nuclei and moving walls, at lower fields. The free path holds no atoms, and its barrier depends on the cell's size. It was searched with PET-MAD, on which its way between the saddles rests. The other methods have only the saddle that is highest in the main one.", "known_errors": ["The checks against measurements give mean differences, for r²SCAN+rVV10 unless another method is named. Our marks were set beforehand. A value's is in brackets, and changes between compositions or stresses have to be within 50% of their size, with 80% going the right way.", "The polarisation, against the remanent one of AlScN, AlBN, AlYN, AlGdN, GaScN and ZnMgO films: 7% off on 15 values (mark 10%); the changes are 37% off; 6 of 6 go the right way. This met our marks.", "The steepest slope of a uniform reversal's energy against its polarisation, in stress-free cells, against alloy films' coercive fields: 4.0 times as large on 9 values (mark 50%). This missed our marks. In clamped AlScN it's 6 times. Films switch by nuclei and moving walls.", "That slope's relative changes, against those of coercive fields: the changes are 39% off; 12 of 14 go the right way. This met our marks.", "Barriers have no measured values. Other dopants weren't checked, nor the effects of vacancies.", "VASP's r²SCAN+rVV10 differs by 1% on 6 barriers (of 228 meV per formula unit on average).", "In undoped crystals, on 24 barriers (of 409 meV per formula unit on average), the differences from the RPA are 3% for r²SCAN+rVV10, 4% for r²SCAN, 8% for PBEsol, 4% for LDA and 2% for HSE06.", "The free path is searched twice, the second time harder, and the lower sound one is kept. ", "Our DFT code warns that the Berry phases' mesh is coarse, but 2×2×4 k-points changed 7 polarisations by 0.2% at most.", "Another quasi-random arrangement of the dopants changed 12 uniform barriers by 4% on average, and 19 meV per formula unit at most."], "doubts": ["Some of these results are doubtful; see the notes after them."], "starting_state": {"r²SCAN+rVV10": {"a_A": 3.248, "c_A": 5.225, "c_over_a": 1.609, "mean_u": 0.3799, "least_and_most_buckling_of_a_column_A": [0.56, 0.64], "volume_per_cation_site_A3": 23.87, "by_element": {"Zn": {"coordination": 4.0, "bond_A": 1.969, "bader_charge_e": 1.28}, "Mn": {"coordination": 4.0, "bond_A": 2.034, "bader_charge_e": 1.44}, "O": {"coordination": 4.0, "bond_A": 1.978, "bader_charge_e": -1.31}}, "moment_muB": 40.0}, "gap_eV": {"r²SCAN+rVV10": 0.03, "HSE06": 1.35}}, "uniform_reversal": {"by the layered hexagonal structure": {"motion": "Each buckled layer flattens, and buckles the other way.", "barrier_meV_per_formula_unit": {"r²SCAN+rVV10": 88.9, "r²SCAN": 100.5, "PBEsol": 105.2, "LDA": 106.6, "HSE06": 112.7}, "no_polarisation": {"r²SCAN+rVV10": "The gap falls under 0.15 eV on this route.", "r²SCAN": "The gap falls under 0.15 eV on this route.", "PBEsol": "The gap falls under 0.15 eV on this route.", "LDA": "The gap falls under 0.15 eV on this route."}, "reversed_state's_energy_meV_per_formula_unit": {"r²SCAN+rVV10": 0.0, "r²SCAN": 0.0, "PBEsol": -0.2, "LDA": -0.3}, "r²SCAN+rVV10": {"images": {"energy_meV_per_formula_unit": [0.0, 6.3, 23.2, 46.7, 71.1, 87.9, 91.8, 89.8, 73.3, 47.5, 23.4, 6.4, 0.0], "largest_force_left_eV_per_A": 0.06}}, "top": {"r²SCAN+rVV10": {"a_A": 3.442, "c_A": 4.451, "c_over_a": 1.293, "mean_u": 0.494, "least_and_most_buckling_of_a_column_A": [0.02, 0.03], "volume_per_cation_site_A3": 22.84, "by_element": {"Zn": {"coordination": 4.4, "bond_A": 2.028, "bader_charge_e": 1.3}, "Mn": {"coordination": 4.7, "bond_A": 2.097, "bader_charge_e": 1.47}, "O": {"coordination": 4.5, "bond_A": 2.039, "bader_charge_e": -1.33}}, "moment_muB": 39.6}, "gap_eV": {"r²SCAN+rVV10": 0.0, "HSE06": 0.91}}}}, "lowest_free_path_found": {"search": "PET-MAD relaxed 10 paths, towards 1 reversed state. The one that was kept, by its r²SCAN+rVV10 top, began as the route by the layered hexagonal structure, taken by single columns. It has 22 high summits in PET-MAD, of which r²SCAN+rVV10 refined 5.", "barrier_meV_per_formula_unit": {"r²SCAN+rVV10": 63.7, "r²SCAN": 58.4, "PBEsol": 56.3, "LDA": 63.5, "HSE06": 52.4}, "r²SCAN+rVV10": {"barrier_eV_per_cell": 3.06, "barrier_over_the_lowest_uniform_one": 0.72, "columns_at_the_top": {"under a fifth of the way": 8, "on their way": 1, "over four fifths of the way": 15}}, "top": {"r²SCAN+rVV10": {"a_A": 3.277, "c_A": 5.24, "c_over_a": 1.599, "mean_u": 0.5372, "least_and_most_buckling_of_a_column_A": [-0.65, 0.65], "volume_per_cation_site_A3": 24.36, "by_element": {"Zn": {"coordination": 3.9, "bond_A": 1.966, "bader_charge_e": 1.29}, "Mn": {"coordination": 4.0, "bond_A": 2.031, "bader_charge_e": 1.44}, "O": {"coordination": 3.9, "bond_A": 1.975, "bader_charge_e": -1.31}}, "moment_muB": 40.0}, "gap_eV": {"r²SCAN+rVV10": 0.01, "HSE06": 1.31}}}, "changes": {"from": "ZnO, stress-free", "the barrier to uniform reversal by the layered hexagonal structure, in meV per formula unit": {"r²SCAN+rVV10": -18.7, "r²SCAN": -18.3, "PBEsol": -16.5, "LDA": -17.8, "HSE06": -18.5, "methods_agree_on_the_sign": "yes"}, "the barrier on the lowest free path found, in meV per formula unit": {"r²SCAN+rVV10": -3.2, "r²SCAN": -3.5, "PBEsol": -3.5, "LDA": -3.7, "HSE06": -3.3, "methods_agree_on_the_sign": "yes"}}, "r²SCAN+rVV10_structure_at_the_top_by_the_layered_hexagonal_structure": {"cell_A": [[10.326, 0.0, 0.0], [0.0, 11.923, 0.0], [0.0, 0.0, 8.903]], "fractional_positions": {"Zn": "0.0005 0.0010 0.9711; 0.1658 0.2489 0.9709; 0.0001 0.1656 0.2215; 0.1655 0.4139 0.2206; 0.9975 0.0006 0.4719; 0.1639 0.2488 0.4720; 0.9987 0.1671 0.7216; 0.1637 0.4140 0.7220; 0.0020 0.5007 0.9707; 0.1642 0.7522 0.9706; 0.0012 0.6679 0.2214; 0.1646 0.9190 0.2210; 0.9990 0.5005 0.4722; 0.1631 0.7516 0.4721; 0.9987 0.6662 0.7215; 0.1638 0.9189 0.7219; 0.3314 0.0007 0.9717; 0.4993 0.2490 0.9716; 0.3321 0.1683 0.2209; 0.5000 0.4124 0.2218; 0.5019 0.2474 0.4719; 0.3318 0.1660 0.7222; 0.3321 0.4977 0.9713; 0.4999 0.7510 0.9710; 0.4996 0.9202 0.2216; 0.5022 0.7516 0.4719; 0.5007 0.9185 0.7214; 0.8343 0.2508 0.9714; 0.6670 0.1657 0.2218; 0.6695 0.9997 0.4725; 0.8333 0.2495 0.4720; 0.6688 0.1660 0.7216; 0.8355 0.4169 0.7226; 0.6669 0.5001 0.9713; 0.8357 0.7492 0.9713; 0.8354 0.9174 0.2215; 0.6687 0.5000 0.4722; 0.8344 0.7503 0.4719; 0.6693 0.6683 0.7224; 0.8352 0.9158 0.7216", "Mn": "0.3326 0.0006 0.4710; 0.5036 0.4137 0.7222; 0.3312 0.6674 0.2198; 0.3316 0.4967 0.4702; 0.3323 0.6694 0.7224; 0.6676 0.0000 0.9706; 0.8357 0.4155 0.2206; 0.6679 0.6679 0.2207", "O": "0.9997 0.0014 0.2179; 0.1650 0.2485 0.2165; 0.9990 0.1660 0.4699; 0.1591 0.4129 0.4678; 0.9985 0.0017 0.7189; 0.1658 0.2483 0.7203; 0.9990 0.1670 0.9671; 0.1662 0.4152 0.9688; 0.0058 0.5036 0.2172; 0.1618 0.7548 0.2164; 0.9997 0.6656 0.4698; 0.1603 0.9158 0.4683; 0.0006 0.5001 0.7196; 0.1601 0.7542 0.7202; 0.0004 0.6659 0.9670; 0.1662 0.9181 0.9684; 0.3322 0.0016 0.2190; 0.5003 0.2470 0.2181; 0.3323 0.1727 0.4676; 0.5065 0.4132 0.4702; 0.3320 0.9997 0.7179; 0.5002 0.2420 0.7192; 0.3327 0.1668 0.9693; 0.4996 0.4162 0.9677; 0.3334 0.4938 0.2191; 0.4995 0.7570 0.2174; 0.3326 0.6716 0.4685; 0.5055 0.9163 0.4701; 0.3283 0.4965 0.7169; 0.5058 0.7530 0.7194; 0.3322 0.6656 0.9684; 0.4943 0.9160 0.9666; 0.6678 0.9997 0.2180; 0.8338 0.2444 0.2197; 0.6679 0.1655 0.4686; 0.8338 0.4163 0.4688; 0.6691 0.9999 0.7193; 0.8333 0.2510 0.7174; 0.6676 0.1721 0.9686; 0.8349 0.4172 0.9686; 0.6616 0.4968 0.2163; 0.8391 0.7529 0.2198; 0.6673 0.6660 0.4689; 0.8337 0.9161 0.4686; 0.6731 0.5032 0.7209; 0.8344 0.7507 0.7172; 0.6673 0.6675 0.9685; 0.8390 0.9137 0.9683"}}, "notes_on_the_results": {"doubts": ["In r²SCAN+rVV10 the wurtzite phase has almost no gap, for which these k-points are few.", "In images of the route by the layered hexagonal structure, our DFT code warned of lower_energy_magnetic_state.", "In r²SCAN+rVV10 the top of the route by the layered hexagonal structure has almost no gap, for which these k-points are few.", "In the r²SCAN+rVV10 relaxation's own k-point and electronic state, the top of the route by the layered hexagonal structure lies at 91.8 meV per formula unit, and not 88.9.", "In the free path's top our DFT code warned of lower_energy_magnetic_state.", "In r²SCAN+rVV10 the free path's top has almost no gap, for which these k-points are few."]}, "run_times": ["one route's r²SCAN+rVV10 relaxations and elastic bands in our DFT code, with starts and steps from PET-MAD (96 atoms): 1,426 s on 8 vCPUs (AMD EPYC 9755).", "a search for paths with PET-MAD, and its r²SCAN+rVV10 saddles in our DFT code, 2 runs (96 atoms): 1,981 to 3,361 s each on 16 vCPUs (Intel Xeon 6975P-C).", "r²SCAN+rVV10 single points in our DFT code, with a search for lower electronic states and Bader charges (96 atoms): 2,121 s on 8 vCPUs (AMD EPYC 9755).", "the phases, bands and saddle relaxed again in r²SCAN, in our DFT code, with steps from PET-MAD (96 atoms): 1,009 s on 8 vCPUs (AMD EPYC 9755).", "r²SCAN single points in our DFT code, with a search for lower electronic states (96 atoms): 2,015 s on 8 vCPUs (AMD EPYC 9755).", "the phases, bands and saddle relaxed again in PBEsol, in our DFT code, with steps from PET-MAD (96 atoms): 1,393 s on 8 vCPUs (AMD EPYC 9755).", "PBEsol single points in our DFT code, with a search for lower electronic states (96 atoms): 1,598 s on 8 vCPUs (AMD EPYC 9755).", "the phases, bands and saddle relaxed again in LDA, in our DFT code, with steps from PET-MAD (96 atoms): 1,969 s on 8 vCPUs (AMD EPYC 9755).", "LDA single points in our DFT code, with a search for lower electronic states (96 atoms): 901 s on 8 vCPUs (AMD EPYC 9755).", "HSE06 single points in our DFT code, with a search for lower electronic states (96 atoms): 101 s on one H100.", "r²SCAN+rVV10 single points in our DFT code, with a search for lower electronic states and Berry phases (96 atoms): 2,528 s on 8 vCPUs (AMD EPYC 9755).", "r²SCAN single points in our DFT code, with a search for lower electronic states and Berry phases (96 atoms): 2,706 s on 8 vCPUs (Intel Xeon 6975P-C).", "PBEsol single points in our DFT code, with a search for lower electronic states and Berry phases (96 atoms): 1,046 s on 8 vCPUs (AMD EPYC 9755).", "LDA single points in our DFT code, with a search for lower electronic states and Berry phases (96 atoms): 1,062 s on 8 vCPUs (AMD EPYC 9755)."]}